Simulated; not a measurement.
{"formula": "Sc4Mg3Hf", "space_group": "P4/mmm", "property": "plasma frequency and Fermi velocity", "method": {"name": "r²SCAN", "program": "The DFT code and BoltzTraP2 26.3.1", "known_error": "In our tests on 28 metals, its plasma frequencies missed the measured ones by 13% in the median and were mostly too high, most of all in the magnets Fe and FeSn, at 1.7 and 2.6 times the measured."}, "notes": ["BoltzTraP2 interpolated the bands from 720 irreducible k-points. The sums over the Fermi surface are at 300 K, without spin–orbit coupling. The plasma frequency is Drude's, unscreened. All electrons are taken to have one mean free path λ, which isn't calculated. Correlations that make electrons heavier are left out."], "values": {"plasma_frequency_eV": 3.08, "rms_fermi_velocity_1e5_m_per_s": 3.29, "resistivity_times_mean_free_path_1e-16_ohm_m2": 18.3, "lowest_plasma_frequency_eV": 1.71, "highest_plasma_frequency_eV": 3.57, "resistivity_times_mean_free_path_along_best_axis_1e-16_ohm_m2": 13.8, "resistivity_times_mean_free_path_along_worst_axis_1e-16_ohm_m2": 53.4}, "structure": {"cell": {"a": 3.251, "c": 17.72}, "sites": [["Sc", "2g", 0, 0, 0.1251], ["Sc", "2g", 0, 0, 0.3784], ["Mg", "1c", 0.5, 0.5, 0], ["Mg", "2h", 0.5, 0.5, 0.2493], ["Hf", "1d", 0.5, 0.5, 0.5]], "relaxed_in": "r²SCAN", "starting_structure": "a calculated one from the Alexandria database"}, "ground_state": {"method": "r²SCAN", "program": "dft", "energy_above_hull_meV_per_atom": 17, "magnetic_order": "none"}, "notes_on_the_results": {"notes": ["The plasma frequency is 3.57 eV in the ab plane and 1.71 along c, with a root mean square of 3.08. On their own k-mesh, these sums have 0.79 states per eV and atom at the Fermi level.", "The resistivity times λ is 13.8 × 10⁻¹⁶ Ω m² in the ab plane and 53.4 along c, with a harmonic mean of 18.3."]}, "run_times": {"this_property": ["r²SCAN single point with band energies (8 atoms, 288 k-points, bands at 56 k-points): 18 s on 4 vCPUs (AMD EPYC).", "r²SCAN single point with band energies, 6 runs (8 atoms, 288 k-points): from 9 s (bands at 128 k-points) to 17 s (bands at 720 k-points) on 16 vCPUs (AMD EPYC), summing to 76 s.", "BoltzTraP2, band interpolation and Boltzmann transport, 4 runs (8 atoms, 8 bands): from 3 s (56 irreducible k-points) to 6 s (720 irreducible k-points) on 4 vCPUs (AMD EPYC), summing to 17 s.", "Together these used 23 vCPU-minutes."]}}